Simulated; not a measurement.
{"film": "amorphous InGaZnO₄ of low density (5.53 g/cm³)", "defect": "an oxygen vacancy", "series": "Oxygen vacancies in amorphous InGaZnO₄ of low density (5.53 g/cm³), from site to site", "method": "Plane-wave PAW DFT in our DFT code, at the one k-point (¼, ¼, ¼) and at the film's own fixed lattice. r²SCAN found the structures, with the middle of a smooth cutoff at 330 eV in the searches and then at 540 eV. HSE06, DD-PBE0 and HISS are single points at those structures, at 510 eV. DD-PBE0 has 1/ε∞ = 0.292 of exact exchange, by the film's calculated ε∞, and HISS is a double range-separated hybrid. An even number of electrons was relaxed without spin, and then tested for a lower magnetic state in r²SCAN, but in the hybrids only at saddles with a narrow gap. \"HSE06, relaxed\" is no single point, but has each structure converged again in HSE06. At each charge DFT relaxed starting structures about the site, and for a full shell that stayed there a learned potential proposed more. The lowest form at the site was taken, which needn't be the lowest in the cell. Where hops were searched, it then settled, step by step, into any lower minimum that it reaches with its electrons kept, either over less than 0.2 eV or, if that minimum is no hop away, by a way no higher than its lowest hop. Values are for the settled form unless they say otherwise. A vacancy lies at that O site of the perfect film which is left over when all O are matched to those by the least movement, so it can move while trapped electrons stay on some of the same metals. An ionised one often settles at another site, and its main level then includes that move. Annealing, which wasn't done, would let an ionised one find lower sites and the glass close up further about it, and so raise its levels. A formation energy has the Fermi level at the conduction edge, counts O from ½O₂ and H from ½H₂ at rest, and has Kumagai and Oba's correction for a charge's images. A level (q/q′) is the Fermi level at which those charges tie. Levels are counted from the same method's conduction edge in the perfect cell, with its atoms at rest, so a negative one is in the gap and a positive one in the band. That edge is at Γ, from a 2×2×2 mesh. Electrons that spread over more than a quarter of the atoms are the band's, and give no value. Atoms' shares and charges, lengths and harmonic wavenumbers are r²SCAN's. A free energy adds the ideal gas and three modes for each atom that comes or goes, and no other change in the film's vibrations or edges. To see whether the glass itself had relaxed, each full shell's form was undone, with any missing O put back in the best of up to 25 holes. A form one hop away wasn't, and may include such a gain. It's the end of one of the lowest few hops, and others may end lower. In, Ga and Zn count as bonded to O within 2.65, 2.35 and 2.5 Å, and to H within 2.45, 2.2 and 2.25. A bond to O is broken or made if it passes that by 0.15 Å on both sides. Coordinates are in Å from the O, the vacant site, the H or the middle of two H.", "film's_making": "The film is modelled by 8 cubic, periodic and stoichiometric cells of 168 atoms, with no surface and no hydrogen of their own. A learned potential cooled each from a melt, at 10 K/ps from 1,900 to 700 K, in a swollen box that it then released, which left it less dense, with wider voids. r²SCAN relaxed the cells to zero pressure, though a cube keeps a shear stress of about 1 GPa, and aged them: it put a vacancy (neutral, and +2) or a proton at each O, or a hydride beside each metal atom, relaxed, undid that and relaxed again, and kept any form that was over 0.04 eV lower with no O–O or metal–metal bond. A wider search can still find lower ones. A sputtered or ALD film isn't made so, and its structure may differ.", "known_errors": "At 34 sites r²SCAN's search was repeated with twice the effort and another seed. Of their 60 forms, 49 kept their energy within 0.05 eV. Seven came out lower, by up to 0.4 eV (about 30% of r²SCAN's gap), and four higher, by up to 0.75. Forms in five compositions were relaxed again in cells eight times as large, in r²SCAN at the lower cutoff and with no new search. Some bare vacancies then gave their electrons to the band, and fell by 0.4 to 1.5 eV (30% of r²SCAN's gap or more), so the small cell can hold forms that a film wouldn't. They were all three neutral ones whose filled level lay within 0.3 eV of the conduction edge, three of 13 from there to 0.7, and seven of nine at +1 within 0.6, but none of 13 deeper forms. With electrons kept at the defect, 39 levels moved by 0.05 eV (root mean square; 4% of that gap), and 81 formation energies by 0.06, but 20 others, in which more than five atoms move over 0.5 Å, by 0.18 (15%). At the same structures, 16 r²SCAN levels differed in VASP by 0.04 eV, and 40 formation energies by 0.07 (root mean squares; 3 and 5% of the gap). From each method's conduction edge, 29 levels lay on average 0.57 eV higher in r²SCAN than in the RPA with G₀W₀'s edge, and 0.40 higher in HSE06 (19 and 14% of G₀W₀'s gap). DD-PBE0's and HISS's differed from the RPA's by 2 and 5% of it (root mean squares), though their gaps are 17% wider. Where the ionised vacancy barely stays at its site, how far it settles depends on the search. ", "lab_check": "We found no measured thermodynamic level or formation energy of this defect in an amorphous film, so those and their trends with composition are unchecked. In crystalline ZnO, each method makes the vacancy deep, with no stable +1 charge, as is observed. Its filled level's depth there was 32% (1.0 eV) less than its absorption peak's energy in HSE06, which misses our bar of 0.8 eV, and 9 to 11% less in DD-PBE0 and HISS. With no bar set, 53 neutral vacancies' filled levels in amorphous InGaZnO₄ were compared with the mean optical depths of states in two sorts of transistor, which were put down to vacancies only by comparison with DFT. On average HSE06's were 17 and 31% too shallow, DD-PBE0's 36 and 13% too deep, and HISS's within 15%. HSE06's gap of amorphous InGaZnO₄ is 21% under measured ones, and DD-PBE0's and HISS's are 8 to 9% over.", "cell": {"atoms": "In24 Ga24 Zn24 O96", "side_Å": 13.09, "film's_density_g/cm³": 5.53}, "site": "cell 5, site 99 (In2Ga), an O that was chosen at random, apart from its cell's others", "that_O_in_the_perfect_film": {"its_metals_(and_how_many_O_each_has)": "Ga at 1.84 Å (4 O), In at 2.05 Å (5 O), In at 2.34 Å (6 O)", "Bader_charge_e": -1.29, "electron's_potential_energy_over_the_mean_at_O_eV": 0.46, "atoms_within_3.5_Å_xyz": "O 0.00 0.00 0.00; Ga 0.96 1.49 0.50; In 1.00 -0.88 -1.56; In -1.98 -1.13 0.55; O -0.47 2.55 1.08; O 0.69 -2.77 0.42; O -2.81 0.70 -0.10; O -1.90 0.24 2.33; O 2.82 -1.10 -0.20; O -1.60 -2.23 -1.31; Ga -2.16 1.75 1.27; O 1.69 2.45 -0.91; O 2.38 1.21 1.63; Zn 2.62 -0.71 1.75; O -0.03 -0.72 -3.41"}, "cell's_gap_eV": {"r²SCAN": 1.24, "HSE06": 2.42, "DD-PBE0": 3.53, "HISS": 3.3, "HSE06, relaxed": 2.49}, "calculated_static_permittivity_in_the_correction": 11.0, "charges": [{"charge": "+2", "starting_structures": "27, of which 2 went to another place or bonding", "has_settled_at_another_O_site": {"its_metals_(and_how_many_O_each_has)": "Ga at 1.86 Å (4 O), Zn at 2.00 Å (4 O), Zn at 2.13 Å (6 O), In at 2.29 Å (5 O)", "Bader_charge_e": -1.31, "electron's_potential_energy_over_the_mean_at_O_eV": 0.33}, "from_the_chosen_site_Å": 3.04, "film's_change": {"furthest_move": "O by 2.95 Å", "move_over_0.5_Å": "1 O, 1 Zn and 1 Ga", "bonds_broken": "1 Ga–O and 2 Zn–O", "bonds_made": "1 In–O, 1 Ga–O and 1 Zn–O"}, "atoms_within_3.5_Å_xyz": "Ga 1.35 1.04 -1.68; In -2.00 0.14 -1.42; Zn -0.38 -2.44 0.02; O -1.97 -1.53 0.54; O -0.23 2.15 1.51; O -0.23 0.96 -2.47; Zn -0.28 0.73 2.72; O -2.72 1.12 0.17; O 1.35 -2.58 -0.58; O -1.49 -1.82 -2.02; O 2.42 -0.36 -2.00; O 3.09 0.37 0.62; Zn 2.87 -1.39 -0.35; Ga -1.76 2.61 0.60; O 1.89 2.52 -0.88; O 1.33 -0.44 3.00", "formation_energy_eV": {"r²SCAN": 3.36, "HSE06": 3.55, "DD-PBE0": 4.5, "HISS": 4.46, "HSE06, relaxed": 3.61}, "of_which_the_images'_correction_in_r²SCAN_eV": 0.53, "a_lower_form_one_hop_away": {"hop": "the vacancy moves", "barrier_in_r²SCAN_eV": 0.73, "formation_energy_eV": {"r²SCAN": 3.13, "HSE06": 3.34, "DD-PBE0": 4.33, "HISS": 4.38, "HSE06, relaxed": 3.36}}, "formation_energy_at_the_chosen_site,_before_it_settles_eV": {"r²SCAN": 3.74, "HSE06": 3.96, "DD-PBE0": 4.91, "HISS": 4.92, "HSE06, relaxed": 4.01}}, {"charge": "+1", "starting_structures": "3, of which 1 gave electrons to the conduction band", "trapped_electrons": {"of_the_highest_filled_level": "Ga with 3 O has 21% (and gains 0.40 e), In with 5 O has 17% (and gains 0.32 e)", "closest_of_those_metals": "Ga–In at 2.97 Å, against 3.14 in the perfect film"}, "film's_change": {"furthest_move": "In by 0.39 Å"}, "trapped_electrons'_Kohn–Sham_level_eV": {"r²SCAN": -1.1, "HSE06": -1.79, "DD-PBE0": -2.8, "HISS": -2.46, "HSE06, relaxed": -1.72}, "formation_energy_eV": {"r²SCAN": 3.72, "HSE06": 3.82, "DD-PBE0": 4.35, "HISS": 4.54, "HSE06, relaxed": 3.85}, "of_which_the_images'_correction_in_r²SCAN_eV": 0.13}, {"charge": "0", "starting_structures": "30, of which 3 gave electrons to the conduction band", "trapped_electrons": {"of_the_highest_filled_level": "In with 4 O has 18% (and gains 0.59 e), Ga with 3 O has 18% (and gains 0.57 e)", "closest_of_those_metals": "In–Ga at 2.65 Å, against 3.14 in the perfect film"}, "film's_change": {"furthest_move": "In by 0.36 Å"}, "atoms_within_3.5_Å_xyz": "Ga 1.09 1.41 0.21; In 0.89 -0.60 -1.49; O -0.37 2.45 0.91; O 0.62 -2.57 0.47; O -2.62 0.63 -0.17; In -2.29 -1.26 0.67; Ga -2.04 1.70 1.23; O -1.84 0.17 2.29; O -1.71 -2.18 -1.23; O 2.38 1.18 1.54; O 2.97 -1.16 -0.11; Zn 2.63 -0.72 1.79; O 1.82 2.72 -0.89; O -0.08 -0.65 -3.40", "trapped_electrons'_Kohn–Sham_level_eV": {"r²SCAN": -0.9, "HSE06": -1.57, "DD-PBE0": -2.56, "HISS": -2.17, "HSE06, relaxed": -1.66}, "formation_energy_eV": {"r²SCAN": 3.12, "HSE06": 2.91, "DD-PBE0": 2.97, "HISS": 3.23, "HSE06, relaxed": 2.91}}], "level_(+2/0)_from_the_conduction_edge_eV": {"r²SCAN": -0.12, "HSE06": -0.32, "DD-PBE0": -0.76, "HISS": -0.61, "HSE06, relaxed": -0.35}, "that_level_with_the_lower_forms_one_hop_away_eV": {"r²SCAN": 0.0, "HSE06": -0.21, "DD-PBE0": -0.68, "HISS": -0.57, "HSE06, relaxed": -0.23}, "stable_charge_at_the_conduction_edge,_before_any_hop": {"r²SCAN": "0", "HSE06": "0", "DD-PBE0": "0", "HISS": "0", "HSE06, relaxed": "0"}, "those_methods_agree_on_it": true, "levels_with_every_charge_at_the_chosen_site_eV": {"(+2/0)": {"r²SCAN": -0.31, "HSE06": -0.52, "DD-PBE0": -0.97, "HISS": -0.84, "HSE06, relaxed": -0.55}, "(+2/+1)": {"r²SCAN": -0.03, "HSE06": -0.13, "DD-PBE0": -0.56, "HISS": -0.38, "HSE06, relaxed": -0.16}, "(+1/0)": {"r²SCAN": -0.6, "HSE06": -0.91, "DD-PBE0": -1.38, "HISS": -1.31, "HSE06, relaxed": -0.94}}, "correlation_energy_U_there,_the_second_electron's_level_less_the_first's_eV": {"r²SCAN": -0.57, "HSE06": -0.77, "DD-PBE0": -0.82, "HISS": -0.93, "HSE06, relaxed": -0.78}, "note_on_the_runs": "A run of rough relaxations has up to four, with the time of all and the steps of the longest.", "run_times": ["rough r²SCAN relaxations of a search, in our DFT code, 22 runs (167 to 168 atoms): 53 to 399 s each on 8 vCPUs (AMD EPYC).", "relaxations with a learned potential, and not DFT, 2 runs (167 atoms): 3 to 7 s each on one shared H100.", "r²SCAN relaxation and single point, in our DFT code, 5 runs (167 to 168 atoms): 224 to 877 s each on 8 vCPUs (AMD EPYC).", "single points in HSE06, DD-PBE0, HISS, with the search for lower states, in our DFT code, 5 runs (167 to 168 atoms): 38 to 184 s each on one H200.", "HSE06 relaxation and single point, in our DFT code, 5 runs (167 to 168 atoms): 21 to 90 s each on one H200.", "the molecule O₂ in each method, in our DFT code (2 atoms): 229 s on 8 vCPUs (AMD EPYC).", "r²SCAN force constants by finite differences, in our DFT code (168 atoms): 235 s on 8 vCPUs (AMD EPYC).", "single points in r²SCAN, HSE06, DD-PBE0, HISS, with the search for lower states, in our DFT code (168 atoms): 127 s on one H200.", "single points in HSE06, with the search for lower states, in our DFT code (168 atoms): 36 s on one H200."]}